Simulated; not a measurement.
{"formula": "Ge2ON2", "space_group": "Cmc2_1", "property": "band gap under pressure", "method": {"name": "r²SCAN, from cells of slightly less and more volume with the shape and atoms relaxed, at 0 K", "program": "dft", "known_error": "In our tests of r²SCAN on nine mostly stiff crystals without moments, the gap's dE/d ln V was on average 1.0 eV from the measured one and its dE/dP 7 meV per GPa, though a soft crystal's error per GPa can be many times that."}, "notes": ["The remaining notes are on the crystal's structure and ground state.", "A crystal with this formula and space group has been made, but this one began from another, predicted structure, and needn't have the same arrangement of atoms.", "The gap in r²SCAN is typically 20 to 30% too narrow, by our tests."], "caution": "The crystal's structure or ground state is in some doubt; see the notes after the results.", "values": {"gap_slope_with_pressure_meV_per_GPa": null, "gap_slope_with_log_volume_eV": null, "least_direct_gap_slope_with_log_volume_eV": null, "hydrostatic_bulk_modulus_GPa": null}, "structure": {"cell": {"a": 3.063, "b": 17.638, "c": 4.841}, "sites": [["Ge", "4a", 0, 0.0574, 0], ["Ge", "4a", 0, 0.2912, 0.3074], ["O", "4a", 0, 0.0337, 0.3534], ["N", "4a", 0, 0.2271, 0.6136], ["N", "4a", 0, 0.3901, 0.4239]], "relaxed_in": "r²SCAN", "starting_structure": "a calculated one from the Materials Project"}, "ground_state": {"method": "r²SCAN", "program": "dft", "energy_above_hull_meV_per_atom": 34, "band_gap_eV": 3.08, "magnetic_order": "none"}, "notes_on_the_results": {"notes": ["Under pressure the structure rearranges, with atoms moving by up to 0.12 Å, so the numbers that follow may be far off, and don't count as results. With 2% less and more volume (steps of 0.02 in ln V), and the shape and atoms relaxed, the pressure changes by +0.67 and −0.60 GPa, which is a bulk modulus of 31.9 GPa. Each 1% of volume changes a by 0.08%, b by 0.19% and c by 0.73%. The r²SCAN gap changes by +128 meV when squeezed and by −130 meV when stretched, so dE/d ln V is −6.44 eV and dE/dP is 202.0 meV per GPa. The gap stays direct, so the least direct gap has nearly the same slope.", "The remaining notes are on the crystal's structure and ground state.", "The crystal's relaxation moved far from the starting structure.", "Another structure of this formula, a measured one (COD 1001224) in space group Cmc2_1 too but with its atoms arranged differently, lies 30 meV per atom below the crystal."]}, "run_times": {"this_property": ["r²SCAN relaxation in a fixed cell, 8 runs (10 atoms, 336 k-points): from 10 s to 31 s (both of those: 4 steps) on 16 vCPUs (Intel Xeon), summing to 2.5 min.", "r²SCAN single point with band energies, 3 runs (10 atoms, 80 k-points, bands at 54 k-points): 21 to 22 s each on 4 vCPUs (Intel Xeon), summing to 65 s.", "Together these used 44 vCPU-minutes."]}}